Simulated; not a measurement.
{"formula": "Rb2Ag2VTe4", "space_group": "C222", "property": "relaxed structure and formation energy", "method": {"name": "r²SCAN+rVV10", "program": "dft"}, "notes": ["A learned potential took the relaxation's first steps, and DFT finished it. No distortion of lower symmetry was looked for, except any that an order of spins or orbitals brings, so the crystal may be unstable against one.", "The values with spin–orbit coupling rest on a further run, with no atom moved and the spins started along c. All the others leave it out.", "The hull is built from a list of measured and predicted phases of these elements, in the same method. Most of those were relaxed by a learned potential and then loosely by DFT, which in a few left the potential's cell as it was.", "In our tests the cohesive energies of 22 transition metals missed by 0.4 eV per atom on average, and a compound carries its elements' errors in proportion.", "The states at the Fermi level are averaged over about 0.1 eV.", "A label such as Ag1 counts that element's sites, in the structure's order.", "The formation energy is relative to bcc Rb, fcc Ag, bcc V and trigonal Te.", "Our list of phases has no other structure of this formula, so none was compared.", "r²SCAN+rVV10 can give a metal moments that are too large, or that the real one lacks, and can choose the wrong order."], "caution": "Some of these results are doubtful; see the notes after them.", "values": {"formation_energy_eV_per_atom": -0.644, "energy_above_hull_meV_per_atom": 36, "cohesive_energy_eV_per_atom": 3.19, "band_gap_eV": 0.0, "states_at_fermi_level_per_eV_per_atom": 0.26, "unenhanced_sommerfeld_coefficient_mJ_per_K2_per_mol_of_atoms": 0.6, "density_g_per_cm3": 5.28, "volume_Å3_per_atom": 33.15, "magnetic_order": "ferromagnetic", "kind_of_order_is_decided_in_this_method": false, "net_moment_μB_per_formula_unit": 1.0, "formation_energy_with_spin_orbit_eV_per_atom": -0.639, "band_gap_with_spin_orbit_eV": 0.0, "states_at_fermi_level_with_spin_orbit_per_eV_per_atom": 0.26, "dimensions_of_bonding": 3, "is_polar": false, "nearest_neighbours_Å": {"V–Te": 2.61, "Ag–Te": 2.77, "Rb–Te": 3.71}, "neighbours": {"Rb": "8 Te at 3.71 to 3.94 Å [RbTe₈ cube]", "Ag1": "4 Te at 2.77 Å and 2 V at 3.24 Å [AgTe₄ tetrahedron, angles 101 to 116°]", "Ag2": "4 Te at 2.78 Å and 2 V at 3.22 Å [AgTe₄ tetrahedron, angles 102 to 115°]", "V": "4 Te at 2.61 Å and 4 Ag (2 at 3.22 and 2 at 3.24 Å) [VTe₄ tetrahedron]", "Te": "1 V at 2.61 Å, 2 Ag at 2.77 and 2.78 Å and 4 Rb at 3.71 to 3.94 Å"}, "lowest_mixture_of_other_formulas": [{"formula": "RbAgTe", "space_group": "P6_3/mmc", "share_of_atoms": 0.667, "formation_energy_eV_per_atom": -0.747, "structure_is_from": "OQMD"}, {"formula": "VTe2", "space_group": "Pa-3", "share_of_atoms": 0.333, "formation_energy_eV_per_atom": -0.547, "structure_is_by_analogy": true}], "energy_above_that_mixture_meV_per_atom": 36}, "structure": {"cell": {"a": 6.487, "b": 14.288, "c": 6.437}, "sites": [["Rb", "4k", 0.25, 0.25, 0.2639], ["Ag", "2a", 0, 0, 0], ["Ag", "2c", 0.5, 0, 0.5], ["V", "2b", 0, 0.5, 0], ["Te", "8l", 0.2296, 0.3911, 0.7718]], "relaxed_in": "r²SCAN+rVV10", "before_relaxation": {"source": "a calculated one, made by putting other elements into a structure from the Materials Project or the Crystallography Open Database and relaxing it with the learned potential PET-OMat", "space_group": "C222", "cell": {"a": 6.475, "b": 14.983, "c": 6.455}, "sites": [["Rb", "4k", 0.25, 0.25, 0.258], ["Ag", "2a", 0, 0, 0], ["Ag", "2c", 0.5, 0, 0.5], ["V", "2b", 0, 0.5, 0], ["Te", "8l", 0.2264, 0.3932, 0.7738]]}}, "notes_on_the_results": {"notes": ["Through its 4 Te, each Ag shares edges with 2 V, and corners with 4 Ag (Ag–Te–Ag 111°). Through its 4 Te, V shares edges with 4 Ag. That count leaves out Rb.", "The magnetic order is undecided, since the lowest states are too close to rank with confidence.", "It has no gap, as the valence and conduction bands overlap, by at least 0.42 eV.", "With spin–orbit coupling it has no gap, as the valence and conduction bands, of both spins together, overlap by at least 0.45 eV. Without it there is none, as they overlap by at least 0.42 eV. The two overlaps come from different k-points, so a change in them needn't all be the coupling's."], "on_the_method": {"known_error": "On compounds with a large volume per atom in our tests, it missed measured formation enthalpies by 0.06 eV per atom and volumes by 1.7% on average. Its competing phases and elements may have used any of our builds. Put on one zero, their energies agreed within 0.13 meV per atom in nine of ten, but about one magnetic run in fifty ended in another state."}}, "run_times": {"relaxation_and_ground_state": ["r²SCAN+rVV10 single point, 2 runs (9 atoms): 11 s (120 k-points, light settings) and 38 s (36 k-points, spin-polarised) on 4 vCPUs.", "r²SCAN+rVV10 single point, 13 runs (spin-polarised): from 9 s (9 atoms, 120 k-points, light settings) to 2.1 min (36 atoms, 72 k-points) on 16 vCPUs, summing to 7.8 min.", "r²SCAN+rVV10 relaxation, 2 runs (spin-polarised): 25 s (9 atoms, 128 k-points, 5 steps) and 96 s (36 atoms, 18 k-points, 4 steps) on 16 vCPUs.", "r²SCAN+rVV10 single point with band energies, 4 runs (9 atoms, 288 k-points, spin-polarised): from 22 s (bands at 27 k-points) to 46 s (bands at 147 k-points) on 16 vCPUs, summing to 2.3 min.", "r²SCAN+rVV10 single point with density of states (9 atoms, 90 k-points, 720-point k-mesh for the density of states, spin-polarised): 23 s on 16 vCPUs (AMD EPYC).", "r²SCAN+rVV10+SOC single point with density of states (9 atoms, 90 k-points, 720-point k-mesh for the density of states): 79 s on 16 vCPUs (AMD EPYC).", "r²SCAN+rVV10+SOC single point with band energies (9 atoms, 90 k-points, bands at 15 k-points): 35 s on 16 vCPUs (Intel Xeon).", "Together these used 3.9 vCPU-hours."]}}